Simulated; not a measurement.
{"formula": "Cs2LiAg3F12", "space_group": "R-3", "property": "spin–orbit splittings at the band edges", "method": {"name": "r²SCAN with spin–orbit coupling", "program": "dft", "known_error": "In our tests on 11 semiconductors with no atom heavier than tellurium, r²SCAN's split-off energies were typically 5% under the measured ones (in Carrier and Wei, arXiv:cond-mat/0403409), while its gaps are usually too narrow, and its spin splittings have had only one test against measurement (Sakano et al., arXiv:1205.3005)."}, "notes": ["The bands, and so the gap, were made self-consistent with spin–orbit coupling, with no atom moved.", "The crystal has an inversion, which with time reversal keeps every level twofold, so no band's spins are split.", "Coordinates of k are in the reciprocal axes of the conventional cell.", "The remaining notes are on the crystal's structure and ground state.", "In our tests on oxides and fluorides of Cu or Ag that is beyond divalent, the gap in r²SCAN was typically 45 to 65% narrower than HSE06's, which may itself be too wide."], "structure": {"cell": {"a": 7.825, "c": 16.87}, "sites": [["Cs", "6c", 0, 0, 0.3684], ["Li", "3a", 0, 0, 0], ["Ag", "9d", 0.5, 0, 0.5], ["F", "18f", 0.0278, 0.2267, 0.9318], ["F", "18f", 0.0671, 0.5872, 0.8888]], "relaxed_in": "r²SCAN", "starting_structure": "a guess, made by putting other elements into another crystal's structure, and relaxing or resizing it with learned potentials"}, "values": {"r²SCAN_gap_without_the_coupling_eV": 1.99, "r²SCAN_gap_with_the_coupling_eV": 1.98, "valence_top_at": "Γ", "conduction_bottom_at": "near k = (0.67, −0.47, 0.06)", "valence_spin_splitting_meV": 0, "valence_spin_splitting_coefficient_α_eV_Å": 0, "conduction_spin_splitting_meV": 0, "conduction_spin_splitting_coefficient_α_eV_Å": 0}, "ground_state": {"method": "r²SCAN", "program": "dft", "energy_above_hull_meV_per_atom": 0, "magnetic_order": "none"}, "notes_on_the_results": {"notes": ["Without the coupling, the valence edge at Γ has three levels within 84 meV. With it, the second pair of levels there lies 82 meV lower than the first, and the third 84 meV lower. The closest fit to one threefold level has a split-off energy of 2.9 meV. That doesn't count as a value, since unrelated levels can fit so small an energy by chance.", "Without the coupling, the conduction edge isn't a threefold level that lies clear of the other bands, so it gets no split-off energy."]}, "run_times": {"this_property": ["r²SCAN+SOC single point with band energies (18 atoms, 50 k-points, with a search for the band edges over many further k-points): 11 s on 16 vCPUs (AMD EPYC)."]}}